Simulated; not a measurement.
{"formula": "CsNaPdSb2", "space_group": "Cmcm", "property": "spin–orbit splittings at the band edges", "method": {"name": "r²SCAN with spin–orbit coupling", "program": "dft", "known_error": "In our tests on 11 semiconductors with no atom heavier than tellurium, r²SCAN's split-off energies were typically 5% under the measured ones (in Carrier and Wei, arXiv:cond-mat/0403409), while its gaps are usually too narrow, and its spin splittings have had only one test against measurement (Sakano et al., arXiv:1205.3005)."}, "notes": ["The bands, and so the gap, were made self-consistent with spin–orbit coupling, with no atom moved.", "The crystal has an inversion, which with time reversal keeps every level twofold, so no band's spins are split.", "Coordinates of k are in the reciprocal axes of the conventional cell.", "The remaining notes are on the crystal's structure and ground state.", "Without spin–orbit coupling, a narrow gap in r²SCAN+rVV10 of a compound of Sb, Te, Hg or Tl can be too wide as well as too narrow."], "structure": {"cell": {"a": 7.445, "b": 13.508, "c": 6.239}, "sites": [["Cs", "4c", 0, 0.3972, 0.25], ["Na", "4c", 0, 0.8105, 0.25], ["Pd", "4a", 0, 0, 0], ["Sb", "8g", 0.187, 0.1227, 0.25]], "relaxed_in": "r²SCAN+rVV10", "starting_structure": "a calculated one, made by putting other elements into a structure from the Materials Project or the Crystallography Open Database and relaxing it with the learned potential PET-OMat"}, "values": {"r²SCAN_gap_without_the_coupling_eV": 0.79, "r²SCAN_gap_with_the_coupling_eV": 0.78, "valence_top_at": "zone-boundary point k = (0, 1, 0)", "conduction_bottom_at": "zone-boundary point k = (0.5, 0.5, 0)", "valence_spin_splitting_meV": 0, "valence_spin_splitting_coefficient_α_eV_Å": 0, "conduction_spin_splitting_meV": 0, "conduction_spin_splitting_coefficient_α_eV_Å": 0}, "ground_state": {"method": "r²SCAN+rVV10", "program": "dft", "energy_above_hull_meV_per_atom": 6, "magnetic_order": "none"}, "notes_on_the_results": {"notes": ["Without the coupling, neither edge is a threefold level that lies clear of the other bands, so no split-off energy is given."]}, "run_times": {"this_property": ["r²SCAN single point, 2 runs (10 atoms): 12 s (36 k-points) and 21 s (120 k-points) on 4 vCPUs (Intel Xeon).", "r²SCAN single point with band energies (10 atoms, 96 k-points, bands at 85 k-points): 14 s on 16 vCPUs (Intel Xeon).", "r²SCAN single point with band energies, 4 runs (10 atoms, 96 k-points): from 21 s (bands at 15 k-points) to 38 s (bands at 45 k-points) on 4 vCPUs (Intel Xeon), summing to 1.9 min.", "r²SCAN+SOC single point with band energies (10 atoms, 48 k-points, with a search for the band edges over many further k-points): 31 s on 16 vCPUs (Intel Xeon).", "Together these used 22 vCPU-minutes."]}}